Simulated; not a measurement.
{"material": "amorphous Ge₁₈Se₂₉Te₂₇S₂₆", "family": "selector and phase-change alloys", "design": {"base": "Se", "second": "Ge", "second_percent": 18, "third": "S", "third_percent": 26, "fourth": "Te", "fourth_percent": 27}, "nominal_atomic_percent": {"Ge": 18.0, "S": 26.0, "Se": 29.0, "Te": 27.0}, "method": "One cell of this glass, which learned potentials quenched from the melt and DFT then relaxed. One cell's values scatter about the glass's. The melts were cooled under a load, which was chosen to bring six trial glasses near their measured densities. So fast a quench leaves more disorder than a real glass has, and the composition may really crystallise or unmix. VASP then calculated the cells in r²SCAN+rVV10 at one k-point, without spin. A learned potential proposes how the ions follow a strain or a field, and directions in which it slides are pinned. That can leave one cell's modulus a fifth too high. The moduli are Voigt's averages, an upper bound. Neighbours are counted within 0.4 Å of the sum of their covalent radii but not across four-membered rings, and their means are over the atoms. The mean bond length averages each kind of bond's median. The formation energy is from the elements' crystals and molecules, with no correction. The electrons' responses are plain r²SCAN's. The spectrum is of independent electrons on a finer mesh, with the empty bands raised by HSE06's shift. Tauc's line is fitted where α is 100,000 to 400,000 per cm. The index is at 1550 nm, from that spectrum alone. The index leaves out the defects' absorption, below the Tauc gap or under 0.25 eV in r²SCAN. A nearly gapless cell's index can be a fifth from the others'.", "check_against_measurements": {"summary": "Against measurements on chalcogenide films and glasses, this method's mean error, and its root-mean-square error in a change, were: density 3% low and 4% (32 cases, and 1 with no value); Young's modulus 14% low and 20% (32 cases); index 7% high and 11% (18 cases); dielectric constant κ 4% high and 24% (8 cases, and 2 with no value); Tauc gap 22% low and 29% (27 cases). Over amorphous materials of all sorts, they were 1% high and 2% for 50 bond lengths, and 1% high and 13% for 53 coordination numbers. Between like materials the Tauc gap did no better than predicting no change. There were too few cases to judge dielectric constant κ. No formation energy or thermal conductivity was compared.", "properties": {"density": {"bar": "met", "least_change_taken_as_resolved": "10%"}, "Young's modulus": {"bar": "missed, with an error in a change of 20%, against a bar of 13% and 44% for predicting no change", "least_change_taken_as_resolved": "22%"}, "refractive index": {"bar": "missed, with an error in a change of 11%, against a bar of 3.5% and 22% for predicting no change", "least_change_taken_as_resolved": "13%"}, "mean bond length": {"bar": "missed, with an error in a change of 2.7% among films, against a bar of 2% and 22% for predicting no change", "least_change_taken_as_resolved": "4%"}, "mean coordination number": {"bar": "missed, with an error in a change of 13% (15% among films), against a bar of 10% and 69% for predicting no change", "least_change_taken_as_resolved": "17%"}}, "failed": {"Tauc gap, between like materials": "an error in a change of 29%, against a bar of 9% and 24% for predicting no change"}}, "atoms_in_the_cell": {"Ge": 18, "S": 26, "Se": 29, "Te": 27}, "density_g_per_cm3": 4.35, "youngs_modulus_gpa": 19.45, "mean_coordination": 2.44, "mean_bond_length_angstrom": 2.432, "formation_energy_ev_per_atom": -0.091, "refractive_index": 3.098, "tauc_gap_ev": 0.962, "bulk_modulus_gpa": 13.824, "shear_modulus_gpa": 7.685, "hse06_gap_between_levels_at_gamma_ev": 0.367, "failures": ["It gave no response to a field. Its gap in r²SCAN is under 0.25 eV, which is too narrow for a finite field."], "structure_from_the_learned_potential": {"cubic_cell_side_angstrom": 14.481, "positions_angstrom": {"Ge": [[1.938, 4.049, 4.128], [9.095, 11.107, 7.239], [4.354, 0.734, 9.474], [11.186, 4.131, 11.82], [8.256, 10.172, 4.009], [14.227, 1.818, 2.515], [14.169, 10.654, 2.801], [1.945, 11.965, 4.314], [12.109, 13.635, 1.659], [6.79, 13.108, 7.566], [9.888, 7.288, 13.188], [8.131, 9.703, 0.551], [2.868, 0.643, 3.379], [12.845, 1.704, 13.591], [8.179, 12.149, 12.542], [0.148, 4.08, 11.792], [9.085, 9.203, 10.327], [5.439, 12.677, 4.403]], "S": [[14.143, 1.914, 11.765], [5.523, 14.182, 6.068], [9.336, 9.172, 2.356], [6.866, 10.867, 7.284], [2.742, 9.257, 11.405], [3.497, 5.504, 1.375], [9.478, 11.18, 14.083], [12.929, 5.255, 12.659], [10.362, 10.346, 8.897], [14.192, 2.131, 8.335], [1.683, 1.237, 1.588], [2.607, 14.469, 8.226], [9.352, 5.275, 12.34], [14.293, 8.473, 2.246], [6.532, 8.857, 4.585], [1.464, 11.836, 2.14], [9.972, 10.142, 5.448], [7.814, 7.833, 13.802], [1.618, 5.363, 2.34], [9.217, 13.865, 11.741], [0.208, 10.725, 5.012], [10.777, 2.197, 12.882], [1.756, 14.074, 5.001], [14.435, 3.048, 4.379], [10.793, 8.715, 11.74], [13.078, 0.147, 3.41]], "Se": [[11.251, 7.088, 0.624], [9.858, 14.142, 1.344], [2.029, 3.897, 13.183], [5.23, 8.444, 8.854], [5.217, 2.594, 8.27], [3.543, 0.995, 11.647], [13.134, 3.192, 0.952], [2.042, 5.406, 6.077], [6.297, 13.195, 13.641], [5.966, 10.429, 1.108], [3.957, 10.887, 4.969], [1.664, 1.896, 7.487], [11.229, 3.834, 9.458], [3.919, 6.652, 5.436], [10.433, 6.06, 4.472], [5.95, 13.477, 9.727], [11.403, 6.864, 8.306], [4.579, 13.785, 2.468], [4.052, 10.164, 12.901], [5.824, 2.141, 0.6], [13.308, 13.928, 14.079], [7.693, 12.45, 3.701], [9.132, 13.489, 7.247], [12.0, 11.336, 2.214], [8.143, 7.147, 9.556], [3.826, 2.615, 4.296], [0.592, 4.963, 9.654], [7.239, 10.466, 11.136], [0.363, 10.856, 13.705]], "Te": [[14.243, 11.072, 10.854], [6.068, 5.398, 6.192], [3.304, 10.093, 9.203], [8.94, 5.327, 2.395], [11.063, 3.691, 5.488], [5.402, 5.11, 11.371], [14.373, 7.408, 10.255], [5.667, 8.097, 2.442], [7.045, 3.48, 9.788], [2.794, 6.269, 13.703], [7.492, 0.954, 13.288], [6.313, 5.146, 3.341], [9.706, 2.19, 2.082], [7.576, 1.743, 3.674], [13.091, 6.837, 6.422], [6.673, 4.497, 0.228], [13.506, 8.352, 14.466], [4.035, 6.22, 9.268], [2.542, 12.218, 13.572], [1.97, 13.35, 11.113], [12.312, 1.002, 7.04], [10.702, 1.271, 9.274], [13.57, 12.293, 8.315], [8.599, 2.819, 6.172], [12.322, 13.125, 10.633], [9.052, 6.852, 7.163], [0.599, 8.395, 7.843]]}}, "structure_relaxed_by_dft": {"cubic_cell_side_angstrom": 14.433, "positions_angstrom": {"Ge": [[1.786, 3.963, 4.164], [9.132, 11.027, 7.197], [4.306, 0.701, 9.564], [11.307, 4.186, 11.707], [8.226, 10.05, 4.004], [14.126, 1.645, 2.536], [14.154, 10.545, 2.788], [1.924, 11.895, 4.307], [12.04, 13.474, 1.579], [6.811, 13.056, 7.572], [9.969, 7.292, 13.169], [8.123, 9.718, 0.485], [2.842, 0.617, 3.359], [12.891, 1.644, 13.531], [8.195, 12.188, 12.499], [0.381, 4.14, 12.028], [9.198, 9.221, 10.341], [5.423, 12.616, 4.423]], "S": [[0.016, 1.946, 11.95], [5.56, 14.157, 6.059], [9.293, 9.11, 2.305], [6.899, 10.814, 7.25], [2.921, 9.29, 11.119], [2.786, 6.386, 1.985], [9.532, 11.179, 13.98], [12.995, 5.248, 12.75], [10.469, 10.211, 8.8], [14.255, 2.264, 8.313], [1.626, 1.131, 1.554], [2.74, 0.108, 8.038], [9.458, 5.27, 12.318], [14.167, 8.304, 2.587], [6.48, 8.756, 4.567], [1.569, 11.63, 2.119], [9.99, 10.048, 5.395], [7.86, 7.861, 13.641], [1.174, 5.149, 2.362], [9.137, 13.975, 11.7], [0.129, 10.765, 5.025], [10.887, 2.181, 12.654], [1.71, 14.016, 4.971], [14.299, 2.827, 4.431], [10.923, 8.708, 11.732], [13.002, 14.363, 3.386]], "Se": [[11.168, 6.997, 0.753], [9.797, 14.04, 1.301], [2.201, 4.218, 13.541], [5.186, 8.45, 8.375], [5.407, 2.57, 8.535], [3.389, 0.804, 11.669], [12.97, 3.036, 1.02], [1.895, 5.431, 6.032], [6.365, 13.193, 13.726], [5.955, 10.427, 0.969], [3.931, 10.85, 5.05], [1.79, 2.031, 7.447], [11.41, 3.927, 9.352], [3.796, 6.578, 5.249], [10.074, 6.109, 4.243], [5.873, 13.345, 9.711], [11.477, 6.775, 8.51], [4.592, 13.737, 2.474], [4.2, 10.315, 12.547], [5.463, 2.223, 0.135], [13.256, 13.789, 13.974], [7.655, 12.319, 3.695], [9.161, 13.409, 7.269], [12.032, 11.138, 1.977], [8.106, 7.196, 9.645], [3.749, 2.607, 4.269], [0.892, 4.938, 9.871], [7.338, 10.531, 11.018], [0.565, 10.478, 13.61]], "Te": [[13.971, 10.999, 10.945], [6.018, 5.24, 5.938], [3.299, 10.114, 8.877], [8.69, 5.231, 2.142], [10.876, 3.889, 5.285], [5.086, 5.418, 11.32], [14.416, 7.37, 10.271], [5.789, 8.031, 2.357], [6.895, 3.515, 10.353], [2.623, 6.687, 13.97], [7.48, 1.034, 13.318], [6.05, 5.025, 3.091], [9.5, 2.16, 2.025], [7.565, 1.554, 3.813], [13.039, 6.637, 6.526], [6.481, 4.501, 14.321], [13.679, 7.619, 0.352], [3.997, 6.275, 8.947], [2.434, 12.121, 13.362], [1.608, 13.1, 10.845], [12.413, 1.2, 6.939], [10.83, 1.257, 9.175], [13.71, 12.489, 8.416], [8.45, 2.957, 6.165], [12.197, 13.391, 10.526], [9.12, 6.795, 7.362], [0.62, 8.305, 7.814]]}}, "run_times": ["melt and quench on a learned NEP in LAMMPS, and an anneal on PET-MAD-S 1.6, 6 runs (100 atoms): 1,084 to 1,123 s each on 4 vCPUs (AMD EPYC).", "r²SCAN+rVV10 relaxation in VASP, 6 runs (100 atoms): 555 to 2,523 s each on 16 vCPUs (AMD EPYC).", "r²SCAN response to a field in VASP, 3 runs (100 atoms): 1,223 to 3,492 s each on 16 vCPUs (AMD EPYC).", "r²SCAN+rVV10 force constants in VASP, 3 runs (100 atoms): 699 to 1,072 s each on 16 vCPUs (Intel Xeon).", "r²SCAN+rVV10 elastic constants in VASP, 6 runs (100 atoms): 680 to 2,375 s each on 16 vCPUs (AMD EPYC, Intel Xeon).", "HSE06 levels in VASP, 4 runs (100 atoms): 176 to 189 s each on 16 vCPUs (AMD EPYC).", "r²SCAN optical spectrum in VASP, 4 runs (100 atoms): 488 to 1,366 s each on 16 vCPUs (AMD EPYC, Intel Xeon).", "r²SCAN response to a field in VASP, with no result: 111 s on 16 vCPUs (AMD EPYC)."]}